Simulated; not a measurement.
{"formula": "BaCa2MgNi", "space_group": "P4/mmm", "property": "plasma frequency and Fermi velocity", "method": {"name": "r²SCAN", "program": "The DFT code and BoltzTraP2 26.3.1", "known_error": "In our tests on 28 metals, its plasma frequencies missed the measured ones by 13% in the median and were mostly too high, most of all in the magnets Fe and FeSn, at 1.7 and 2.6 times the measured."}, "notes": ["BoltzTraP2 interpolated the bands from 135 irreducible k-points. The sums over the Fermi surface are at 300 K, without spin–orbit coupling. The plasma frequency is Drude's, unscreened. All electrons are taken to have one mean free path λ, which isn't calculated. Correlations that make electrons heavier are left out.", "These are the figures of the magnetic order that is given, and can change much with that order.", "The remaining notes are on the crystal's structure and ground state.", "r²SCAN can give a metal moments that are too large, or that the real one lacks, and can choose the wrong order."], "structure": {"cell": {"a": 5.526, "c": 5.343}, "sites": [["Ba", "1a", 0, 0, 0], ["Ca", "2e", 0, 0.5, 0.5], ["Mg", "1c", 0.5, 0.5, 0], ["Ni", "1d", 0.5, 0.5, 0.5]], "relaxed_in": "r²SCAN", "starting_structure": "a calculated one from the Alexandria database"}, "values": {"plasma_frequency_eV": 2.96, "rms_fermi_velocity_1e5_m_per_s": 4.61, "resistivity_times_mean_free_path_1e-16_ohm_m2": 27.2, "lowest_plasma_frequency_eV": 2.85, "highest_plasma_frequency_eV": 3.18, "resistivity_times_mean_free_path_along_best_axis_1e-16_ohm_m2": 23.5, "resistivity_times_mean_free_path_along_worst_axis_1e-16_ohm_m2": 29.5, "spin_polarisation_of_current_percent": 12}, "ground_state": {"method": "r²SCAN", "program": "dft", "energy_above_hull_meV_per_atom": 84, "magnetic_order": "ferromagnetic"}, "notes_on_the_results": {"notes": ["The plasma frequency is 2.85 eV in the ab plane and 3.18 along c, with a root mean square of 2.96.", "The resistivity times λ is 29.5 × 10⁻¹⁶ Ω m² in the ab plane and 23.5 along c, with a harmonic mean of 27.2.", "The mean plasma frequency is 2.22 eV for the majority spin and 1.96 eV for the minority spin, which add in squares. In these sums the two spins have 0.32 and 0.20 states per eV and atom, with root-mean-square velocities of 4.38 and 4.96 × 10⁵ m/s. With one relaxation time, the current's spin polarisation is 12%, in favour of the majority spin."]}, "run_times": {"this_property": ["r²SCAN single point with band energies (5 atoms, 588 k-points, bands at 58 k-points, spin-polarised): 31 s on 4 vCPUs (Intel Xeon).", "r²SCAN single point with band energies, 2 runs (5 atoms, 588 k-points, spin-polarised): 13 s (bands at 135 k-points) and 16 s (bands at 320 k-points) on 16 vCPUs (AMD EPYC).", "BoltzTraP2, band interpolation and Boltzmann transport, 2 runs (5 atoms, 10 bands): 6 s (58 irreducible k-points) and 7 s (135 irreducible k-points) on 4 vCPUs (AMD EPYC).", "Together these used 11 vCPU-minutes."]}}